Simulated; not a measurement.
{"step": "CH3CCHC* → CH2CCHC* + H*", "face": "CoSi(100)", "about": "Part of a network of reactions for the thermal atomic layer deposition of CoSi on itself. The slab was cut from the crystal at rev-vdW-DF2's lattice (a = 4.419 Å), and is 7.5 Å thick, with its lowest 50% of atoms held and Co and Si outermost. In rev-vdW-DF2 it had the lowest surface energy, by only 1 to 3%, of 29 endings of 6 low-index faces that aren't polar, each in its smallest cell, at chemical potentials midway between those of the film's equilibria with its two neighbouring solids. In rev-vdW-DF2's tests of this slab with Cl, CO and an adatom, a finer k-mesh than the energies' moved an energy of adsorption by up to 0.008 eV (0.5%), a wider cell (where the site was the same) by 0.005 eV (0.3%), and more held layers by 0.01 eV (0.7%), where the percentages are of those energies' mean size. The clean slab has no moment in rev-vdW-DF2, but r²SCAN+rVV10 has a magnetic state that is 20 meV an atom lower, which isn't used.", "method": "Plane-wave PAW DFT in our DFT code. rev-vdW-DF2 made the structures and vibrations, from starts that learned potentials proposed, and r²SCAN+rVV10, optB88-vdW and RPBE are single points on those structures. optB88-vdW is close kin to rev-vdW-DF2, so their agreement shows little, and RPBE has no dispersion, so it binds large fragments too weakly. A star marks what is adsorbed. Each fragment is alone in its cell on a clean face, where a film that grows is crowded and rough. Energies are electronic, with no zero-point energy unless they say so. The slab is Co48Si48, with its lowest 48 atoms held, in a cell of 1.17 nm² by 25 Å, with a dipole correction. Its k-mesh is 2×2 shifted for structures and 3×3 for energies, which are extrapolated from a Gaussian smearing of 0.2 eV. Each energy had a search for lower electronic states. rev-vdW-DF2's also tested for a magnet, and the other methods have spin only where it found one. Wavenumbers are with the slab held still, so by the reduced mass the stretch of a bond to one of its atoms is too low, by up to about half where that atom is much the lighter. Reactants and products are each at their lowest found, and apart, from runs that aren't among those timed here. Atoms count as bonded within 1.22 times the sum of their covalent radii plus 0.1 Å, and hollows of different stacking aren't told apart.", "search": "The learned potential PET-MAD began 18 scans and 40 guesses with the bonds half made, and refined the lowest, which it also tried at 24 other places. Another learned potential climbed from 32 copies of the lowest tops. DFT tried 2 of the lowest paths, and a lower one may exist. Moves between sites and conformers are taken to be faster than the step. One calculator jumped between all these structures, which is the likely cause of any warning on its trajectory's energy.", "known_errors": ["Against 15 barriers of small molecules on Ru, Rh, Ir and NiAl, derived from measurements (three are those of functionals that match molecular beams, one of them RPBE), the mean absolute error was 0.41 eV (46% of the mean size) in rev-vdW-DF2, 0.50 (55%) in r²SCAN+rVV10, 0.35 (39%) in optB88-vdW and 0.16 (18%) in RPBE. On average rev-vdW-DF2 put the 7 from the gas 0.56 eV (77%) too low, the 5 splittings on the surface 0.29 eV (31%) too low and the 3 recombinations 0.28 eV (22%) too high. In rev-vdW-DF2, 29 differences between them of over 0.2 eV (0.87 on average) were 58% off, and 86% had the right sign. So rev-vdW-DF2 missed our pass mark (0.2 eV and 25%, with differences under 50% off and 85% right in sign). RPBE met it. Trends between faces are barely tested. No measured case had a halogen, a precursor or a large ligand, or was on Mo or a silicide.", "A random 162 steps were searched again on PET-MAD alone, about three times as hard and from another seed. In rev-vdW-DF2 its top was over 0.1 eV lower (about 14% of a typical barrier) in 24, and that much higher in 11. Only 10 of the lower ones were converged saddles that lead to the products, and those were at most 0.5 eV lower.", "As a test of the program alone, VASP made r²SCAN+rVV10 single points on the same structures for 1099 steps of smaller fragments without spin. Its barriers differed from our DFT code's by a mean 0.004 eV (0.6% of their mean size), and by at most 0.03."], "outcome": "The top is a saddle that was converged on DFT's forces, with a negative curvature along its mode. DFT relaxations from its two sides gave the structures before and after it. Those could stop at 0.05 eV/Å, so either may be a shelf and no true minimum.", "top_above_the_reactants_eV": {"rev-vdW-DF2": 0.79, "r²SCAN+rVV10": 0.79, "optB88-vdW": 0.83, "RPBE": 0.93, "range": "0.14 eV, 17% of their mean size (0.04 eV without RPBE)"}, "reaction_energy_eV": {"rev-vdW-DF2": 0.48, "r²SCAN+rVV10": 0.5, "optB88-vdW": 0.5, "RPBE": 0.6, "range": "0.12 eV, 23% of their mean size (0.02 eV without RPBE)", "signs": "agree"}, "rates": {"about": "By transition-state theory, at kT/h over the highest in free energy of the top and the two sides, with no tunnelling, diffusion or count of equivalent paths. Where two fragments meet, a constant is per site, and is to be multiplied by both coverages. The adsorbate's atoms vibrate harmonically on a rigid slab, with imaginary modes and those under 50 cm⁻¹ raised to that, which understates the entropy of what is loosely bound.", "°C": [200, 300, 400], "forward": {"rev-vdW-DF2_zero_point_change_to_the_top_eV": -0.15, "rev-vdW-DF2_prefactor_over_the_top_at_300_°C_per_s": "4.2e+12", "log10_rate_constant_per_s": {"rev-vdW-DF2": [5.8, 7.0, 7.9], "r²SCAN+rVV10": [5.7, 7.0, 7.9], "optB88-vdW": [5.2, 6.6, 7.5], "RPBE": [4.2, 5.7, 6.8], "range": [1.6, 1.3, 1.1], "range_without_RPBE": [0.6, 0.4, 0.4]}}, "backward": {"rev-vdW-DF2_zero_point_change_to_the_top_eV": -0.01, "rev-vdW-DF2_prefactor_over_the_top_at_300_°C_per_s": "1.1e+13", "log10_rate_constant_per_s": {"rev-vdW-DF2": [9.8, 10.4, 10.8], "r²SCAN+rVV10": [10.0, 10.5, 11.0], "optB88-vdW": [9.5, 10.2, 10.6], "RPBE": [9.6, 10.2, 10.7], "range": [0.5, 0.3, 0.4], "range_without_RPBE": [0.5, 0.3, 0.4]}}}, "in_rev-vdW-DF2": {"apart": {"CH3CCHC*": "C to 2 Co and 2 Si; C to 1 Co; C to 1 Co and 1 Si", "CH2CCHC*": "C to 2 Co and 1 Si; C to 1 Co and 1 Si; C to 1 Co", "H*": "H to 1 Co and 1 Si"}, "along_the_path": {"before": {"eV_against_the_top_on_the_structures_mesh": -0.38, "parting_C5–H8_Å": 1.16, "bonded": "C to 2 Co and 1 Si; C to 1 Co and 1 Si"}, "top": {"eV_against_the_top_on_the_structures_mesh": 0.0, "parting_C5–H8_Å": 1.82, "bonded": "C to 2 Co and 1 Si; C to 1 Co and 1 Si; C to 1 Co; H to 1 Co"}, "after": {"eV_against_the_top_on_the_structures_mesh": -0.08, "parting_C5–H8_Å": 2.55, "bonded": "C to 2 Co and 1 Si; C to 1 Co and 1 Si; C to 1 Co; H to 2 Co"}}, "at_the_top": {"bonds_to_the_slab_Å": {"C1–Si(s)": [1.85], "C1–Co(s)": [1.96, 1.97], "C4–Si(s)": [1.89], "C4–Co(s)": [2.23], "C5–Co(s)": [2.13], "H8–Co(s)": [1.49]}, "own_bonds_Å": {"C1–C2": 1.4, "C2–H3": 1.1, "C2–C4": 1.47, "C4–C5": 1.42, "C5–H6": 1.1, "C5–H7": 1.09}, "bader_charge_e": -1.83, "bader_charges_e": {"C1": -1.04, "C2": -0.04, "H3": 0.05, "C4": -0.72, "C5": -0.1, "H6": 0.04, "H7": 0.05, "H8": -0.07}, "work_function_eV": {"clean": 4.79, "with_it": 4.42}, "d_band_centre_of_the_bonded_atoms_when_clean_eV": -1.15, "largest_move_of_a_slab_atom_Å": 0.25, "wavenumbers_cm-1": "444i 153 222 253 318 365 379 452 463 495 631 738 803 920 1008 1126 1182 1271 1352 1432 1966 2994 3010 3075", "structure_Å": "C1 0.00 0.00 0.85; C2 0.25 1.06 1.73; H3 -0.27 1.13 2.69; C4 1.37 1.97 1.48; C5 1.63 3.18 2.19; H6 0.91 3.51 2.95; H7 2.67 3.45 2.41; H8 1.35 4.74 1.30; Co(s) 0.90 0.00 -0.90; Si(s) -0.62 -1.57 0.07; Co(s) -1.57 0.79 -0.03; Si(s) 2.54 1.52 0.06; Co(s) 1.40 3.78 0.16"}}, "run_times": ["a search for a fragment's poses with the learned potential PET-MAD (104 atoms): 821 s on 16 vCPUs (AMD EPYC).", "a search for a step's saddles with the learned potential PET-MAD (104 atoms): 618 s on 16 vCPUs (AMD EPYC).", "rev-vdW-DF2 search for a saddle and its ends in our DFT code, with the learned potential PET-MAD choosing the steps (104 atoms): 711 s on 16 vCPUs (AMD EPYC).", "rev-vdW-DF2 relaxation of a slab in our DFT code (96 atoms): 26 s on 16 vCPUs (AMD EPYC).", "rev-vdW-DF2 single point on a slab in our DFT code, with a search for lower electronic states, 3 runs (96 to 104 atoms): 18 to 816 s each on 16 vCPUs (AMD EPYC).", "r²SCAN+rVV10 single point on a slab in our DFT code, with a search for lower electronic states, 2 runs (96 to 104 atoms): 173 to 283 s each on 16 vCPUs (AMD EPYC).", "optB88-vdW single point on a slab in our DFT code, with a search for lower electronic states, 2 runs (96 to 104 atoms): 42 to 83 s each on 16 vCPUs (AMD EPYC).", "RPBE single point on a slab in our DFT code, with a search for lower electronic states, 2 runs (96 to 104 atoms): 36 to 65 s each on 16 vCPUs (AMD EPYC).", "searches for saddles and their ends with a learned potential, and not DFT (104 atoms): 23 s on one shared H100.", "rev-vdW-DF2 force constants of an adsorbate by finite differences in our DFT code, 2 runs (104 atoms): 513 to 617 s each on 16 vCPUs (AMD EPYC)."]}